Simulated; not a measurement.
{"material": "LuPtAs", "space_group": "P6_3/mmc (194)", "method": "Plane-wave PAW DFT in our DFT code, on a perfect, fully ordered crystal, which may really be disordered, or stable only at another pressure or temperature. The main method, r²SCAN, relaxed it at 0 K within its space group, and searched its primitive cell for a lower electronic or magnetic state. Its Fermi surface is in r²SCAN, PBEsol, LAK (the meta-GGA of Lebeda, Aschebrock and Kümmel), HSE06 and r²SCAN with spin–orbit coupling, all from that structure and any moments, with no further search. Spin–orbit coupling is left out unless it's named. The interpolated bands were cut into sheets at a row of energies, for a thermal mean at 295 K, and Chambers's formula was summed over the electrons' semiclassical orbits on them, without magnetic breakdown. Except in any section on phonons, the scattering isn't calculated. Every state is assumed to have either the same mean free path λ or the same relaxation time, whose size then cancels from the weak-field Hall coefficient.", "definitions": "The Hall tensor R is that of E = (R B) × J, and is negative for electrons. Its mean is a third of its trace. The Hall density is 1/|eR|, from that mean, and counts the carriers only for a single round pocket. ρλ is the resistivity times an equal path, and its mean is that of the mean conductivity. The Hall mobility is the size of the mean R over the mean resistivity, so in an anisotropic metal it mixes directions. It's left out where the anisotropy is extreme, or puts it above the mobility for every choice of axes. The ballistic conductance is per area of the named plane. x lies along a, y in the plane of a and b, and z at right angles to both.", "tests": "Our tests, as shares of a Hall tensor's largest component (or of 0.5e-10 m³/C, if that is more), for assumed scattering: in the main method, finer meshes and sheets moved about 4,000 metals' tensors at 0 K by a median 0.3%, about one in 100 by over 10%, and the worst by 56%. Our own sum over the triangles stands in for the orbits where the usual sheets failed, where ρλ differs over tenfold between directions, or where the tensors at 0 and 295 K lie very far apart. In PBEsol, VASP with BoltzTraP2 repeated 131 cells of up to 8 atoms within a median 2.5% for equal paths and 5% for equal times, though a tenth were over about 20% off, and the worst 73%. The finer settings moved the mean transverse magnetoresistance at 100 T nm by a median 0.3% of itself and up to 20%, where it's over 0.001%. HSE06's k-mesh is twice as coarse as the others', and neither it nor the phonons' meshes were tested.", "lab_check": "Our Hall coefficients missed their lab check, which was fixed beforehand for equal paths. In 15 nonmagnetic compounds at room temperature, two of them silicides and none an aluminide, the main method's differed from the measured ones by a median 59%, with one sign wrong, and 5 of 14 elements' signs were wrong too. For equal times the compounds' differed by 57%, with no sign wrong. With the phonons' own scattering they differed by 39%, with no sign wrong, in the 14 that gave a value. Most of the measurements are of films or were read off figures, and three doubtful ones were left out. Other studies of three of our worst misses, which we looked for only afterwards, differ from those used by up to tenfold and lie nearer to ours, so these figures may overstate our errors up to twofold.", "doubts": ["Some of these results are doubtful; see the notes after them."], "with_the_phonons'_scattering": "Its phonons weren't calculated, so its stability is unchecked too.", "Hall_coefficient_at_295_K_for_assumed_scattering_1e-10_m3_C": {"r²SCAN": {"equal_mean_free_paths": {"field along a": -4.94, "field along c": 26.1, "mean": 5.4}, "equal_relaxation_times": {"field along a": -3.93, "field along c": 24.7, "mean": 5.61}}, "PBEsol": {"equal_mean_free_paths": {"field along a": -3.78, "field along c": 23.5, "mean": 5.31}, "equal_relaxation_times": {"field along a": -4.47, "field along c": 20.7, "mean": 3.91}}, "LAK": {"equal_mean_free_paths": {"field along a": -5.87, "field along c": 26.1, "mean": 4.78}, "equal_relaxation_times": {"field along a": -3.96, "field along c": 25.9, "mean": 5.98}}, "HSE06": {"equal_mean_free_paths": {"field along a": -7.49, "field along c": 26.6, "mean": 3.87}, "equal_relaxation_times": {"field along a": -3.97, "field along c": 28.6, "mean": 6.88}}, "r²SCAN with spin–orbit coupling": {"equal_mean_free_paths": {"field along a": -5.55, "field along c": 25.2, "mean": 4.69}, "equal_relaxation_times": {"field along a": -5.04, "field along c": 20.6, "mean": 3.5}}}, "its_mean_for_equal_paths": {"sign": "All 5 methods with a value have it positive, though they share that assumption.", "range_across_methods_1e-10_m3_C": 1.53, "as_percent_of_their_mean_size": 32.0}, "from_that_mean": {"r²SCAN": {"sign": "as of holes", "Hall_density_1e22_per_cm3": 1.16, "Hall_density_per_atom": 0.223, "Hall_mobility_for_each_nm_of_path_cm2_V_s": 1.92}, "PBEsol": {"sign": "as of holes", "Hall_density_1e22_per_cm3": 1.17, "Hall_density_per_atom": 0.226, "Hall_mobility_for_each_nm_of_path_cm2_V_s": 1.96}, "LAK": {"sign": "as of holes", "Hall_density_1e22_per_cm3": 1.31, "Hall_density_per_atom": 0.252, "Hall_mobility_for_each_nm_of_path_cm2_V_s": 1.66}, "HSE06": {"sign": "as of holes", "Hall_density_1e22_per_cm3": 1.61, "Hall_density_per_atom": 0.311, "Hall_mobility_for_each_nm_of_path_cm2_V_s": 1.31}, "r²SCAN with spin–orbit coupling": {"sign": "as of holes", "Hall_density_1e22_per_cm3": 1.33, "Hall_density_per_atom": 0.256, "Hall_mobility_for_each_nm_of_path_cm2_V_s": 1.66}}, "by_band_in_r²SCAN_for_equal_paths": {"about": "The bands near the Fermi level, upwards in energy, but for those with next to no part. Two that a screw axis sticks together on a face of the zone count as one.", "bands": [{"percent_of_the_conductivity": 1.5, "part_of_the_mean_Hall_coefficient_1e-10_m3_C": 1.09}, {"percent_of_the_conductivity": 9.8, "part_of_the_mean_Hall_coefficient_1e-10_m3_C": 3.8}, {"percent_of_the_conductivity": 26.5, "part_of_the_mean_Hall_coefficient_1e-10_m3_C": 5.05}, {"percent_of_the_conductivity": 62.1, "part_of_the_mean_Hall_coefficient_1e-10_m3_C": -4.54}]}, "magnetoresistance": {"about": "The rise of the resistivity in a field, in % and to no finer than 0.001, for equal paths. It depends only on the field times the path. A mean is over fields and currents along x, y and z. These values have no lab check.", "transverse_mean": {"r²SCAN": {"100 T nm": 0.55, "1000 T nm": 20.0}, "PBEsol": {"100 T nm": 0.78, "1000 T nm": 20.0}, "LAK": {"100 T nm": 0.58, "1000 T nm": 21.0}, "HSE06": {"100 T nm": 0.48, "1000 T nm": 19.0}, "r²SCAN with spin–orbit coupling": {"100 T nm": 0.56, "1000 T nm": 19.0}}, "longitudinal_mean": {"r²SCAN": {"100 T nm": 0.18, "1000 T nm": 4.9}, "PBEsol": {"100 T nm": 0.38, "1000 T nm": 5.7}, "LAK": {"100 T nm": 0.2, "1000 T nm": 5.2}, "HSE06": {"100 T nm": 0.17, "1000 T nm": 5.0}, "r²SCAN with spin–orbit coupling": {"100 T nm": 0.18, "1000 T nm": 4.8}}, "in_r²SCAN_at_100_T_nm": {"field along x": {"current along x": 0.27, "current along y": 0.75, "current along z": 0.7}, "field along y": {"current along x": 0.75, "current along y": 0.27, "current along z": 0.7}, "field along z": {"current along x": 0.2, "current along y": 0.2, "current along z": 0.002}}}, "Fermi_surface": {"r²SCAN": {"rho_lambda_1e-16_ohm_m2": {"along a": 44.0, "along c": 16.3, "mean": 28.0}, "mean_speed_1e5_m_s": 6.85, "ballistic_conductance_1e15_S_m2": {"(0001)": 0.353, "(10-10)": 0.186, "(11-20)": 0.18, "(10-11)": 0.213}}, "PBEsol": {"rho_lambda_1e-16_ohm_m2": {"along a": 44.6, "along c": 15.2, "mean": 27.2}, "mean_speed_1e5_m_s": 6.55, "ballistic_conductance_1e15_S_m2": {"(0001)": 0.374, "(10-10)": 0.185, "(11-20)": 0.179, "(10-11)": 0.217}}, "LAK": {"rho_lambda_1e-16_ohm_m2": {"along a": 44.5, "along c": 16.9, "mean": 28.8}, "mean_speed_1e5_m_s": 6.91, "ballistic_conductance_1e15_S_m2": {"(0001)": 0.342, "(10-10)": 0.184, "(11-20)": 0.179, "(10-11)": 0.208}}, "HSE06": {"rho_lambda_1e-16_ohm_m2": {"along a": 45.1, "along c": 17.4, "mean": 29.4}, "mean_speed_1e5_m_s": 7.92, "ballistic_conductance_1e15_S_m2": {"(0001)": 0.332, "(10-10)": 0.18, "(11-20)": 0.175, "(10-11)": 0.205}}, "r²SCAN with spin–orbit coupling": {"rho_lambda_1e-16_ohm_m2": {"along a": 44.2, "along c": 16.5, "mean": 28.3}, "mean_speed_1e5_m_s": 6.55, "ballistic_conductance_1e15_S_m2": {"(0001)": 0.344, "(10-10)": 0.184, "(11-20)": 0.178, "(10-11)": 0.212}}}, "at_0_K": {"Hall_coefficient_1e-10_m3_C": {"r²SCAN": {"equal_mean_free_paths": {"field along a": -4.8, "field along c": 26.3, "mean": 5.57}, "equal_relaxation_times": {"field along a": -3.93, "field along c": 24.9, "mean": 5.69}}}, "largest_change_of_a_component_with_finer_meshes_and_sheets_in_r²SCAN": {"equal_mean_free_paths": {"1e-10_m3_C": 0.041, "percent_of_the_largest_component": 0.2}, "equal_relaxation_times": {"1e-10_m3_C": 0.026, "percent_of_the_largest_component": 0.1}}}, "copper_calculated_likewise": {"Hall_coefficient_at_295_K_1e-10_m3_C": {"with_the_phonons'_scattering": {"r²SCAN": -0.399, "PBEsol": -0.389, "RPBE": -0.477}, "equal_mean_free_paths": {"r²SCAN": -0.357, "PBEsol": -0.358, "LAK": -0.35, "HSE06": -0.375}, "equal_relaxation_times": {"r²SCAN": -0.452, "PBEsol": -0.453, "LAK": -0.444, "HSE06": -0.472}}, "transverse_magnetoresistance_at_100_T_nm_percent": {"r²SCAN": 0.027, "PBEsol": 0.027, "LAK": 0.027, "HSE06": 0.028}}, "structure_in_r²SCAN": {"conventional_cell": {"lengths_A": [4.2345, 4.2345, 14.8923], "angles_deg": [90.0, 90.0, 120.0]}, "primitive_vectors_A": [[4.2345, 0.0, 0.0], [-2.1172, 3.6671, 0.0], [0.0, 0.0, 14.8923]], "fractional_sites": [["Lu", 0.0, 0.0, 0.0], ["Lu", 0.0, 0.0, 0.5], ["Lu", 0.0, 0.0, 0.25], ["Lu", 0.0, 0.0, 0.75], ["Pt", 0.3333, 0.6667, 0.1382], ["Pt", 0.6667, 0.3333, 0.6382], ["Pt", 0.6667, 0.3333, 0.8618], ["Pt", 0.3333, 0.6667, 0.3618], ["As", 0.3333, 0.6667, 0.614], ["As", 0.6667, 0.3333, 0.114], ["As", 0.6667, 0.3333, 0.386], ["As", 0.3333, 0.6667, 0.886]]}, "notes_on_the_results": {"doubts": ["In r²SCAN its ρλ differs 2.7-fold between directions, so a polycrystal's Hall coefficient can lie far from this mean."]}, "run_times": ["r²SCAN relaxation of the crystal, with a search for lower electronic states, in our DFT code (12 atoms): 203 s on 32 vCPUs (AMD EPYC).", "r²SCAN Fermi sheets at 295 K, with their orbits in a magnetic field, in our DFT code (12 atoms): 83 s on 16 vCPUs (AMD EPYC).", "r²SCAN Fermi sheets at 0 K, with their orbits in a magnetic field, in our DFT code, 2 runs (12 atoms): 38 to 72 s each on 16 vCPUs (AMD EPYC 9755, Intel Xeon).", "PBEsol Fermi sheets at 295 K, with their orbits in a magnetic field, in our DFT code (12 atoms): 438 s on 16 vCPUs (Intel Xeon).", "LAK Fermi sheets at 295 K, with their orbits in a magnetic field, in our DFT code (12 atoms): 115 s on 16 vCPUs (Intel Xeon).", "HSE06 Fermi sheets at 295 K, with their orbits in a magnetic field, in our DFT code (12 atoms): 182 s on 16 vCPUs (Intel Xeon).", "r²SCAN with spin–orbit coupling Fermi sheets at 295 K, with their orbits in a magnetic field, in our DFT code (12 atoms): 147 s on 16 vCPUs (AMD EPYC)."]}